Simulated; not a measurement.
{"step": "CH3CH(O)CH2NC* → CH2CH(O)CH2NC* + H*", "face": "δ-Ni₂Si(100)", "about": "Part of a network of reactions for the thermal atomic layer deposition of Ni2Si on itself. The slab was cut from the crystal at rev-vdW-DF2's lattice (a = 5.016, b = 3.715, c = 7.040 Å), and is 6.9 Å thick, with its lowest 44% of atoms held and Ni outermost. In rev-vdW-DF2 it had the lowest surface energy, by only 1 to 3%, of 57 endings of 9 low-index faces that aren't polar, each in its smallest cell, at chemical potentials midway between those of the film's equilibria with its two neighbouring solids. In rev-vdW-DF2's tests of this slab with Cl, CO and an adatom, a finer k-mesh than the energies' moved an energy of adsorption by up to 0.007 eV (0.5%), a wider cell (where the site was the same) by 0.009 eV (0.7%), and more held layers by 0.07 eV (5.0%), where the percentages are of those energies' mean size. The film is taken to be this form of the crystal, though it may grow in another, or be amorphous.", "method": "Plane-wave PAW DFT in our DFT code. rev-vdW-DF2 made the structures and vibrations, from starts that learned potentials proposed, and r²SCAN+rVV10, optB88-vdW and RPBE are single points on those structures. optB88-vdW is close kin to rev-vdW-DF2, so their agreement shows little, and RPBE has no dispersion, so it binds large fragments too weakly. A star marks what is adsorbed. Each fragment is alone in its cell on a clean face, where a film that grows is crowded and rough. Energies are electronic, with no zero-point energy unless they say so. The slab is Ni48Si24, with its lowest 32 atoms held, in a cell of 1.05 nm² by 25 Å, with a dipole correction. Its k-mesh is 2×2 shifted for structures and 3×3 for energies, which are extrapolated from a Gaussian smearing of 0.2 eV. Each energy had a search for lower electronic states. rev-vdW-DF2's also tested for a magnet, and the other methods have spin only where it found one. Wavenumbers are with the slab held still, so by the reduced mass the stretch of a bond to one of its atoms is too low, by up to about half where that atom is much the lighter. Reactants and products are each at their lowest found, and apart, from runs that aren't among those timed here. Atoms count as bonded within 1.22 times the sum of their covalent radii plus 0.1 Å, and hollows of different stacking aren't told apart.", "search": "The learned potential PET-MAD began 18 scans and 40 guesses with the bonds half made, and refined the lowest, which it also tried at 24 other places. Another learned potential climbed from 32 copies of the lowest tops. DFT tried 3 of the lowest paths, and a lower one may exist. Moves between sites and conformers are taken to be faster than the step. One calculator jumped between all these structures, which is the likely cause of any warning on its trajectory's energy.", "known_errors": ["Against 15 barriers of small molecules on Ru, Rh, Ir and NiAl, derived from measurements (three are those of functionals that match molecular beams, one of them RPBE), the mean absolute error was 0.41 eV (46% of the mean size) in rev-vdW-DF2, 0.50 (55%) in r²SCAN+rVV10, 0.35 (39%) in optB88-vdW and 0.16 (18%) in RPBE. On average rev-vdW-DF2 put the 7 from the gas 0.56 eV (77%) too low, the 5 splittings on the surface 0.29 eV (31%) too low and the 3 recombinations 0.28 eV (22%) too high. In rev-vdW-DF2, 29 differences between them of over 0.2 eV (0.87 on average) were 58% off, and 86% had the right sign. So rev-vdW-DF2 missed our pass mark (0.2 eV and 25%, with differences under 50% off and 85% right in sign). RPBE met it. Trends between faces are barely tested. No measured case had a halogen, a precursor or a large ligand, or was on Mo or a silicide.", "A random 162 steps were searched again on PET-MAD alone, about three times as hard and from another seed. In rev-vdW-DF2 its top was over 0.1 eV lower (about 14% of a typical barrier) in 24, and that much higher in 11. Only 10 of the lower ones were converged saddles that lead to the products, and those were at most 0.5 eV lower.", "As a test of the program alone, VASP made r²SCAN+rVV10 single points on the same structures for 1099 steps of smaller fragments without spin. Its barriers differed from our DFT code's by a mean 0.004 eV (0.6% of their mean size), and by at most 0.03."], "outcome": "The top is a saddle that was converged on DFT's forces, with a negative curvature along its mode. DFT relaxations from its two sides gave the structures before and after it. Those could stop at 0.05 eV/Å, so either may be a shelf and no true minimum.", "top_above_the_reactants_eV": {"rev-vdW-DF2": 1.0, "r²SCAN+rVV10": 1.04, "optB88-vdW": 1.03, "RPBE": 0.98, "range": "0.06 eV, 6% of their mean size (0.04 eV without RPBE)"}, "reaction_energy_eV": {"rev-vdW-DF2": 0.62, "r²SCAN+rVV10": 0.64, "optB88-vdW": 0.62, "RPBE": 0.58, "range": "0.06 eV, 10% of their mean size (0.02 eV without RPBE)", "signs": "agree"}, "rates": {"about": "By transition-state theory, at kT/h over the highest in free energy of the top and the two sides, with no tunnelling, diffusion or count of equivalent paths. Where two fragments meet, a constant is per site, and is to be multiplied by both coverages. The adsorbate's atoms vibrate harmonically on a rigid slab, with imaginary modes and those under 50 cm⁻¹ raised to that, which understates the entropy of what is loosely bound.", "°C": [200, 300, 400], "forward": {"rev-vdW-DF2_zero_point_change_to_the_top_eV": -0.14, "rev-vdW-DF2_prefactor_over_the_top_at_300_°C_per_s": "7.2e+12", "log10_rate_constant_per_s": {"rev-vdW-DF2": [3.7, 5.4, 6.5], "r²SCAN+rVV10": [3.2, 5.0, 6.2], "optB88-vdW": [3.3, 5.0, 6.3], "RPBE": [3.8, 5.5, 6.6], "range": [0.6, 0.5, 0.4], "range_without_RPBE": [0.5, 0.4, 0.3]}}, "backward": {"rev-vdW-DF2_zero_point_change_to_the_top_eV": 0.0, "rev-vdW-DF2_prefactor_over_the_top_at_300_°C_per_s": "7.5e+12", "log10_rate_constant_per_s": {"rev-vdW-DF2": [8.8, 9.5, 10.0], "r²SCAN+rVV10": [8.5, 9.3, 9.9], "optB88-vdW": [8.4, 9.2, 9.8], "RPBE": [8.4, 9.3, 9.8], "range": [0.4, 0.3, 0.2], "range_without_RPBE": [0.4, 0.3, 0.2]}}}, "in_rev-vdW-DF2": {"apart": {"CH3CH(O)CH2NC*": "C to 2 Ni; N to 1 Ni; O to 1 Si", "CH2CH(O)CH2NC*": "C to 1 Ni (×2); O to 1 Si", "H*": "H to 2 Ni"}, "along_the_path": {"before": {"eV_against_the_top_on_the_structures_mesh": -0.73, "parting_C8–H9_Å": 1.14, "bonded": "C to 1 Ni; H to 1 Ni; O to 1 Si"}, "top": {"eV_against_the_top_on_the_structures_mesh": 0.0, "parting_C8–H9_Å": 1.7, "bonded": "C to 1 Ni (×2); H to 1 Ni; O to 1 Si"}, "after": {"eV_against_the_top_on_the_structures_mesh": -0.44, "parting_C8–H9_Å": 2.55, "bonded": "C to 1 Ni (×2); H to 2 Ni; O to 1 Si"}}, "at_the_top": {"bonds_to_the_slab_Å": {"C1–Ni(s)": [1.8], "C8–Ni(s)": [2.04], "H9–Ni(s)": [1.47], "O12–Si(s)": [1.7]}, "own_bonds_Å": {"C1–N2": 1.18, "N2–C3": 1.42, "C3–C6": 1.54, "C6–C8": 1.53, "C6–O12": 1.42}, "bader_charge_e": -1.04, "bader_charges_e": {"C1": 0.75, "N2": -1.4, "C3": 0.43, "C6": 0.54, "C8": -0.15, "O12": -1.33}, "work_function_eV": {"clean": 4.95, "with_it": 4.14}, "d_band_centre_of_the_bonded_atoms_when_clean_eV": -1.34, "largest_move_of_a_slab_atom_Å": 0.21, "wavenumbers_cm-1": "782i 83 93 130 160 228 296 327 336 347 358 383 496 554 705 744 800 900 966 991 1065 1104 1180 1225 1258 1292 1321 1396 1422 2007 2089 2864 2940 2947 2984 2987", "structure_Å": "C1 0.00 0.00 1.63; N2 0.08 -0.78 2.52; C3 0.32 -2.05 3.12; H4 -0.64 -2.58 3.21; H5 0.72 -1.89 4.14; C6 1.31 -2.91 2.31; H7 1.55 -3.76 2.98; C8 2.62 -2.18 2.01; H9 3.06 -0.73 1.24; H10 2.86 -1.53 2.87; H11 3.45 -2.90 1.94; O12 0.64 -3.46 1.19; Ni(s) -0.08 0.86 0.06; Ni(s) 2.72 -1.55 0.07; Si(s) 1.06 -3.22 -0.44"}}, "run_times": ["a search for a fragment's poses with the learned potential PET-MAD (84 atoms): 559 s on 16 vCPUs (AMD EPYC).", "a search for a step's saddles with the learned potential PET-MAD (84 atoms): 619 s on 16 vCPUs (AMD EPYC).", "rev-vdW-DF2 search for a saddle and its ends in our DFT code, with the learned potential PET-MAD choosing the steps (84 atoms): 1,221 s on 16 vCPUs (Intel Xeon).", "rev-vdW-DF2 relaxation of a slab in our DFT code (72 atoms): 23 s on 16 vCPUs (AMD EPYC).", "rev-vdW-DF2 single point on a slab in our DFT code, with a search for lower electronic states, 3 runs (72 to 84 atoms): 17 to 371 s each on 16 vCPUs (AMD EPYC, Intel Xeon).", "r²SCAN+rVV10 single point on a slab in our DFT code, with a search for lower electronic states, 2 runs (72 to 84 atoms): 100 to 270 s each on 16 vCPUs (AMD EPYC, Intel Xeon).", "optB88-vdW single point on a slab in our DFT code, with a search for lower electronic states, 2 runs (72 to 84 atoms): 37 to 51 s each on 16 vCPUs (AMD EPYC).", "RPBE single point on a slab in our DFT code, with a search for lower electronic states, 2 runs (72 to 84 atoms): 30 to 43 s each on 16 vCPUs (AMD EPYC).", "searches for saddles and their ends with a learned potential, and not DFT (84 atoms): 20 s on one shared H100.", "rev-vdW-DF2 force constants of an adsorbate by finite differences in our DFT code, 2 runs (84 atoms): 605 to 1,368 s each on 16 vCPUs (AMD EPYC, Intel Xeon)."]}